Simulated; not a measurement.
{"formula": "Cu3ZnCr8Se16", "space_group": "R3m", "property": "band gap", "method": {"name": "HSE06, without phonons or spin–orbit coupling", "program": "dft", "known_error": "In our tests HSE06 left no gap in two magnets that are measured to have one of about 1 eV or more."}, "notes": ["The calculation keeps the crystal's symmetry, so it could miss a gap that needs orbitals or charges to order, or atoms to pair.", "The remaining notes are on the crystal's structure and ground state.", "Without a U, r²SCAN can turn an insulating sulfide or selenide with moments into a metal, as r²SCAN did GaV₄S₈ in our tests, though most such metals had no gap in HSE06 either.", "r²SCAN can give a metal moments that are too large, or that the real one lacks, and can choose the wrong order."], "values": {"band_gap_eV": 0.0}, "structure": {"cell": {"a": 7.37, "c": 36.041}, "sites": [["Cu", "3a", 0, 0, 0], ["Cu", "3a", 0, 0, 0.1249], ["Cu", "3a", 0, 0, 0.5], ["Zn", "3a", 0, 0, 0.6249], ["Cr", "3a", 0, 0, 0.3134], ["Cr", "3a", 0, 0, 0.8121], ["Cr", "9b", 0.1654, 0.8346, 0.8949], ["Cr", "9b", 0.1657, 0.8343, 0.3964], ["Se", "3a", 0, 0, 0.1907], ["Se", "3a", 0, 0, 0.4341], ["Se", "3a", 0, 0, 0.6924], ["Se", "3a", 0, 0, 0.9336], ["Se", "9b", 0.1542, 0.8458, 0.269], ["Se", "9b", 0.1574, 0.8426, 0.7696], ["Se", "9b", 0.1762, 0.8238, 0.0223], ["Se", "9b", 0.1763, 0.8237, 0.5215]], "relaxed_in": "r²SCAN", "starting_structure": "a calculated one from the Materials Project"}, "ground_state": {"method": "r²SCAN", "program": "dft", "energy_above_hull_meV_per_atom": 3, "band_gap_eV": 0.0, "magnetic_order": "ferromagnetic"}, "notes_on_the_results": {"notes": ["Neither spin has a gap at the Fermi level in HSE06.", "The remaining notes are on the crystal's structure and ground state.", "The ground state's Fermi level lies about 0.5 eV below a gap of about 0.5 eV, with 3 holes between them for every 28 atoms."]}, "run_times": {"this_property": ["HSE06 single point with band energies, 2 runs (28 atoms, 25 k-points, bands at 6 k-points, spin-polarised): 4.1 min each on 32 vCPUs (AMD EPYC).", "PBEsol+U single point, 6 runs (28 atoms, 4 k-points, spin-polarised): 11 to 68 s each on 4 vCPUs, summing to 3.3 min.", "PBEsol+U search for the lowest filling of the orbitals (28 atoms, 4 k-points, spin-polarised, light settings): 2.9 min on 4 vCPUs (AMD EPYC 7R43).", "Together these used 4.8 vCPU-hours."]}}